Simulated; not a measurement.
{"formula": "Ti6PdBi2", "space_group": "P-62m", "property": "a calculation that gave no result", "of": {"calculation": "magnetocrystalline anisotropy", "settings": {"functional": "r2SCAN", "self-consistent": false}}, "method": {"name": "magnetocrystalline anisotropy, for the crystal as relaxed in r²SCAN", "program": "dft"}, "caution": "The crystal's structure or ground state is in some doubt; see the notes after the results.", "structure": {"cell": {"a": 7.453, "c": 3.554}, "sites": [["Ti", "3f", 0.3906, 0, 0], ["Ti", "3g", 0.7549, 0, 0.5], ["Pd", "1a", 0, 0, 0], ["Bi", "2d", "1/3", "2/3", 0.5]], "relaxed_in": "r²SCAN", "starting_structure": "a calculated one from the Open Quantum Materials Database"}, "ground_state": {"method": "r²SCAN", "program": "dft", "energy_above_hull_meV_per_atom": 82, "magnetic_order": "antiferromagnetic"}, "notes_on_the_results": {"notes": ["The anisotropy is not settled, since the spins' response to spin–orbit coupling comes out unstable. An unstable response may be the method's fault, or the calculated collinear order may be no minimum.", "The remaining notes are on the crystal's structure and ground state.", "Only some starts reach its moments, and DFT often gives such a metal moments that the real one lacks, so this one's may not be real.", "In its magnetic order, a distortion strains the crystal by up to 0.6% and shifts atoms by up to 0.02 Å, which is averaged out in the structure that is given."]}, "run_times": {"this_calculation": ["r²SCAN single point with force-theorem magnetic anisotropy, stopped by an error, 3 runs (18 atoms, 135 k-points, spin-polarised): 2.4 to 4.4 min each on 16 vCPUs (AMD EPYC), summing to 9.6 min."]}}